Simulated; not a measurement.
{"formula": "La3MoO7", "space_group": "P2_12_12_1", "property": "surface energy and band edges", "of": {"face": "(0 1 0)", "termination": "O, with O (out of 3 O) at 0.17 Å, half a plane of La2Mo2 at 0.45 Å, 2 O (out of 3 O) at 0.69 Å, La4O6 at 2.35 Å, O at 3.87 Å, 3 O at 4.01 Å and La2Mo2 at 4.28 Å beneath it as cut"}, "method": {"name": "r²SCAN+U (U = 2.7 eV on Mo) on a slab", "program": "dft", "known_error": "Magnets with a gap are untested, and on ten faces of other crystals ionisation energies were on average 0.8 eV too low in r²SCAN and 0.4 eV off in HSE06, and up to 1.7 and 1.1 too low. No slab in those tests had a U."}, "notes": ["Those differ slightly, which adds to the error of any difference between the runs, and can by itself fail a check.", "The slab was started in the crystal's magnetic order, and no other was tried at the face.", "The band edges are the crystal's own, and leave out the face's states in the gap.", "The moments are sizes, for each element's outermost atoms, however deep those lie. Each is within a sphere whose radius is about 0.4 of its atom's shortest bond, so a change in that bond at the face changes the value by that alone.", "The cut isn't flat, but goes round some atoms.", "The cut breaks 16.5 La–O (2.42 to 3.04 Å) and 2.4 Mo–O (2.08 Å) bonds per nm², for the two new faces together.", "In the slab's middle, the orbitals that have a U started from the crystal's own filling. Near its faces they went on from a thinner slab's, which had started from that too. The free atoms were slightly shaken. The outer ions' other fillings weren't searched, and one may lie lower.", "The slab is bare and stoichiometric. A learned potential (PET-OMat) chose its cut and starting positions, from which r²SCAN+U relaxed it, with its middle held. A reconstruction may have been missed.", "The remaining notes are on the crystal's structure and ground state.", "The gap in r²SCAN+U may be too narrow, but a U on Mo or W can also open a gap in a crystal that is really a metal.", "r²SCAN+U can choose the wrong magnetic order, or give one to a crystal that really has none.", "A U can give moments to a compound with one d electron that really has none, as it does the metal SrVO₃, and VO₂, whose ions really pair."], "structure": {"cell": {"a": 7.653, "b": 7.739, "c": 11.097}, "sites": [["La", "4a", 0.0293, 0.0093, 0.2462], ["La", "4a", 0.1918, 0.2537, 0.5198], ["La", "4a", 0.2014, 0.2446, 0.9655], ["Mo", "4a", 0.0028, 0.499, 0.7499], ["O", "4a", 0.0103, 0.7618, 0.3813], ["O", "4a", 0.0392, 0.7479, 0.118], ["O", "4a", 0.0757, 0.2555, 0.742], ["O", "4a", 0.1277, 0.5532, 0.6112], ["O", "4a", 0.1747, 0.9652, 0.6291], ["O", "4a", 0.1927, 0.5313, 0.8692], ["O", "4a", 0.2113, 0.9625, 0.8709]], "relaxed_in": "r²SCAN+U (U = 2.7 eV on Mo)", "starting_structure": "a calculated one from the Materials Project", "slab": {"atoms": 132, "thickness_A": 23.2, "surface_cell": {"a": 7.65, "b": 11.1, "gamma": 90.0}}}, "values": {"surface_energy_J_per_m2": 1.05, "ionisation_energy_eV": 4.36, "electron_affinity_eV": 2.7, "gap_at_face_eV": 1.55, "filled_surface_states_above_valence_top_eV": 0.11, "tensile_surface_stress_averaged_over_directions_N_per_m": 0.9, "outer_atoms_move_out_from_slab_middle_A": {"O": 0.0}, "moment_within_spheres_of_topmost_atoms_μB": {"Mo": 0.45}, "their_moment_within_spheres_in_the_crystal_μB": {"Mo": 0.49}}, "ground_state": {"method": "r²SCAN+U", "program": "dft", "energy_above_hull_meV_per_atom": 0, "magnetic_order": "antiferromagnetic"}, "notes_on_the_results": {"notes": ["A calculation of the band edges in HSE06 failed.", "Another cut of this face gives 1.06 J/m²."]}, "run_times": {"this_property": ["The learned potential PET-OMat, first guess at the structure, which DFT may not use (44 atoms): 12 s on 4 vCPUs (AMD EPYC).", "The learned potential PET-OMat, screening and relaxations of candidate slabs, 4 runs: from 3.1 min (at most 96 atoms, 1 face) to 11 min (at most 200 atoms, 6 faces) on 16 vCPUs (AMD EPYC), summing to 27 min.", "r²SCAN+U single point, 16 runs (spin-polarised): from 42 s (44 atoms, 24 k-points) to 13 min (132 atoms, 6 k-points, cell with vacuum) on 16 vCPUs (AMD EPYC), summing to 58 min.", "r²SCAN+U relaxation in a fixed cell, 10 runs (spin-polarised): from 95 s (44 atoms, 24 k-points, 6 steps) to 15 min (88 atoms, 6 k-points, cell with vacuum, 11 steps) on 16 vCPUs (AMD EPYC), summing to 72 min.", "r²SCAN+U relaxation in a fixed cell (132 atoms, 6 k-points, spin-polarised, cell with vacuum, 9 steps): 9.5 min on 32 vCPUs (Intel Xeon).", "r²SCAN+U single point with band energies, 4 runs (spin-polarised): from 36 s (44 atoms, 18 k-points, bands at 1 k-point) to 9.5 min (132 atoms, 6 k-points, bands at 17 k-points, cell with vacuum) on 16 vCPUs (AMD EPYC), summing to 28 min.", "HSE06 single point with band energies (44 atoms, 18 k-points, bands at 2 k-points, spin-polarised): 3.1 min on 32 vCPUs (AMD EPYC).", "PBEsol+U single point, 2 runs (44 atoms, 4 k-points, spin-polarised): 21 to 26 s each on 4 vCPUs (AMD EPYC).", "PBEsol+U search for the lowest filling of the orbitals (44 atoms, 4 k-points, spin-polarised, light settings): 6.9 min on 4 vCPUs (AMD EPYC).", "HSE06 single point with band energies (44 atoms, 18 k-points, bands at 2 k-points, spin-polarised): 15 min on 32 vCPUs (AMD EPYC).", "HSE06 single point, unfinished, 2 runs (88 atoms, 4 k-points, spin-polarised, cell with vacuum): 13 h each on 32 vCPUs (AMD EPYC).", "Together these used 865 vCPU-hours.", "These runs were for 5 cuts of its faces together."]}}